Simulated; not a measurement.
{"formula": "Na2CeSb2S6", "space_group": "C2/m", "property": "spin–orbit splittings at the band edges", "method": {"name": "r²SCAN with spin–orbit coupling", "program": "dft", "known_error": "In our tests on 11 semiconductors with no atom heavier than tellurium, r²SCAN's split-off energies were typically 5% under the measured ones (in Carrier and Wei, arXiv:cond-mat/0403409), while its gaps are usually too narrow, and its spin splittings have had only one test against measurement (Sakano et al., arXiv:1205.3005)."}, "notes": ["The bands, and so the gap, were made self-consistent with spin–orbit coupling, with no atom moved.", "The crystal has an inversion, which with time reversal keeps every level twofold, so no band's spins are split.", "Coordinates of k are in the reciprocal axes of the conventional cell.", "The remaining notes are on the crystal's structure and ground state.", "r²SCAN leaves the 4f electron of trivalent Ce at the Fermi level, which can make an insulator a metal. A partly filled 4f shell has several states in r²SCAN, and a calculation can end in one that is up to 0.1 eV per atom above the lowest.", "Without spin–orbit coupling, a narrow gap in r²SCAN+rVV10 of a compound of Sb, Te, Hg or Tl can be too wide as well as too narrow."], "caution": "The crystal's structure or ground state is in some doubt; see the notes after the results.", "values": {"r²SCAN_gap_without_the_coupling_eV": 0.64, "r²SCAN_gap_with_the_coupling_eV": 0.55, "valence_top_at": "zone-boundary point k = (0.5, 0.5, 0)", "conduction_bottom_at": "near k = (0.67, 0, −0.08)", "valence_spin_splitting_meV": 0, "valence_spin_splitting_coefficient_α_eV_Å": 0, "conduction_spin_splitting_meV": 0, "conduction_spin_splitting_coefficient_α_eV_Å": 0}, "structure": {"cell": {"a": 6.912, "b": 11.99, "c": 6.978, "beta": 109.97}, "sites": [["Na", "4g", 0, 0.1684, 0], ["Ce", "2c", 0, 0, 0.5], ["Sb", "4h", 0, 0.3308, 0.5], ["S", "4i", 0.2452, 0, 0.2719], ["S", "8j", 0.2408, 0.17, 0.7259]], "relaxed_in": "r²SCAN+rVV10", "starting_structure": "a calculated one from the Alexandria database"}, "ground_state": {"method": "r²SCAN+rVV10", "program": "dft", "energy_above_hull_meV_per_atom": 65, "magnetic_order": "none"}, "notes_on_the_results": {"notes": ["Without the coupling, neither edge is a threefold level that lies clear of the other bands, so no split-off energy is given.", "The remaining notes are on the crystal's structure and ground state.", "Its Ce comes out tetravalent, with no moment, which is doubtful in a compound without N, O, F or Cl: in our tests Ce was trivalent in all 30 such compounds that had a gap and a measured structure, though most of their formulas ask for that. So the real crystal, if it exists, may have moments on Ce, and then a narrower gap or none, whatever the method's usual error."]}, "run_times": {"this_property": ["r²SCAN single point, 2 runs (11 atoms): 11 s (36 k-points) and 69 s (160 k-points) on 4 vCPUs (Intel Xeon).", "r²SCAN single point with band energies (11 atoms, 100 k-points, bands at 150 k-points): 18 s on 16 vCPUs (Intel Xeon).", "r²SCAN single point with band energies (11 atoms, 100 k-points, bands at 20 k-points): 19 s on 4 vCPUs (Intel Xeon).", "r²SCAN+SOC single point with band energies (11 atoms, 4×4×4 k-mesh, with a search for the band edges over many further k-points): 24 s on 16 vCPUs (Intel Xeon).", "Together these used 18 vCPU-minutes."]}}